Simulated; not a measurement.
{"formula": "EuAg2", "space_group": "Imma", "property": "relaxed structure and formation energy", "method": {"name": "r²SCAN", "program": "dft", "known_error": "On alloys and other crystals with few anions or none in our tests, it missed measured formation enthalpies by 0.05 eV per atom and volumes by 1.5% on average. Its competing phases and elements may have used one too. Put on one zero, their energies agreed within 0.13 meV per atom in nine of ten, but about one magnetic run in fifty ended in another state."}, "notes": ["A learned potential took the relaxation's first steps, and DFT finished it. No distortion of lower symmetry was looked for, except any that an order of spins or orbitals brings, so the crystal may be unstable against one.", "The hull is built from a list of measured and predicted phases of these elements, in the same method. Most of those were relaxed by a learned potential and then loosely by DFT, which in a few left the potential's cell as it was.", "In our tests the cohesive energies of 22 transition metals missed by 0.4 eV per atom on average, and a compound carries its elements' errors in proportion.", "The states at the Fermi level are averaged over about 0.1 eV.", "The formation energy is relative to distorted bcc Eu (antiferromagnetic in r²SCAN) and fcc Ag.", "r²SCAN puts Eu's filled 4f levels too high, which narrows the gap of a compound of divalent Eu or closes it, and its volume can be 5% too small.", "r²SCAN can choose the wrong magnetic order in a metal."], "caution": "Some of these results are doubtful; see the notes after them.", "values": {"formation_energy_eV_per_atom": -0.3, "energy_above_hull_meV_per_atom": 0, "cohesive_energy_eV_per_atom": 2.94, "band_gap_eV": 0.0, "states_at_fermi_level_per_eV_per_atom": 0.45, "unenhanced_sommerfeld_coefficient_mJ_per_K2_per_mol_of_atoms": 1.05, "density_g_per_cm3": 8.4, "volume_Å3_per_atom": 24.22, "magnetic_order": "ferromagnetic", "kind_of_order_is_decided_in_this_method": false, "net_moment_μB_per_formula_unit": 7.12, "dimensions_of_bonding": 3, "is_polar": false, "nearest_neighbours_Å": {"Ag–Ag": 2.78, "Eu–Ag": 3.28}, "neighbours": {"Eu": "12 Ag at 3.28 to 3.45 Å and 2 Eu at 3.79 Å", "Ag": "4 Ag (3 at 2.78 and 1 at 2.94 Å) and 6 Eu at 3.28 to 3.45 Å"}, "lowest_mixture_of_other_formulas": [{"formula": "Eu2Ag7", "space_group": "Cmcm", "share_of_atoms": 0.6, "formation_energy_eV_per_atom": -0.215, "structure_is_by_analogy": true}, {"formula": "EuAg", "space_group": "Pnma", "share_of_atoms": 0.4, "formation_energy_eV_per_atom": -0.296, "structure_is_from": "the Materials Project"}], "energy_above_that_mixture_meV_per_atom": -53}, "measured": ["Measured at an unlisted temperature: a = 4.785 Å, b = 7.534 Å and c = 8.215 Å (Debray, Journal of the Less Common Metals, 1973; COD 1509794). The relaxed volume is 1.9% smaller. In the measured cell, the relaxed fractional coordinates put every atom within 0.09 Å of its measured place.", "Measured: volume 24.68 Å³/atom (diffraction).", "Measured: volume 24.21 Å³/atom (diffraction)."], "structure": {"cell": {"a": 4.772, "b": 7.439, "c": 8.188}, "sites": [["Eu", "4e", 0, 0.25, 0.0437], ["Ag", "8h", 0, 0.0521, 0.6633]], "relaxed_in": "r²SCAN", "before_relaxation": {"source": "a measured one from the Crystallography Open Database", "space_group": "Imma", "cell": {"a": 4.785, "b": 7.534, "c": 8.215}, "sites": [["Eu", "4e", 0, 0.25, 0.04], ["Ag", "8h", 0, 0.06, 0.67]]}}, "notes_on_the_results": {"notes": ["Learned potentials relaxed some other structures of this formula and put them higher, and DFT didn't calculate them, so one may still be lower. The nearest are in space groups P6/mmm and I4/mmm, and are estimated to lie about 25 and 100 meV per atom higher.", "The relaxed crystal is itself among the listed phases, one from the Materials Project, and the Materials Project or the COD lists a sample in its space group.", "The magnetic order is undecided, since the lowest states are too close to rank with confidence."]}, "run_times": {"relaxation_and_ground_state": ["r²SCAN single point, 6 runs (6 atoms, spin-polarised): from 8 s (75 k-points) to 25 s (576 k-points) on 4 vCPUs (AMD EPYC), summing to 97 s.", "r²SCAN single point, 10 runs (spin-polarised): from 13 s (12 atoms, 160 k-points, light settings) to 32 s (24 atoms, 96 k-points, light settings) on 16 vCPUs (AMD EPYC), summing to 3.4 min.", "r²SCAN relaxation (6 atoms, 288 k-points, spin-polarised, 5 steps): 8 s on 16 vCPUs (AMD EPYC).", "r²SCAN single point with band energies (6 atoms, 768 k-points, bands at 231 k-points, spin-polarised): 24 s on 16 vCPUs (AMD EPYC).", "Together these used 69 vCPU-minutes."]}}